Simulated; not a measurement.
{"title": "Selective deposition: the packing of a layer of BuNH₂ [butylamine] on amorphous Al₂O₃ with 7.2 OH per nm²", "series": [{"series": "Selective deposition: a layer of BuNH₂ [butylamine] on each surface", "what_changes": "the surface"}, {"series": "Selective deposition: a layer of each inhibitor on amorphous Al₂O₃ with 7.2 OH per nm²", "what_changes": "the inhibitor"}], "layer": "a layer of C₄H₁₀N from BuNH₂, held by N–Al bonds, in place of some of the face's OH", "equation": "BuNH₂ + OH* → C₄H₁₀N* + H₂O", "notation": "A star marks what is bound to the surface.", "method": {"slab": "The slab was cut from a glass that the learned potential PET-MAD-S 1.6 quenched from the melt, and that r²SCAN+rVV10 relaxed to zero stress. Its lower part is held, and carries three split water molecules. That potential placed the water, and annealed the slab, and r²SCAN+rVV10 then chose among several forms. For this record DFT relaxed all but the 52 held atoms of the slab's 111 (Al₃₆H₁₄O₆₁), in a periodic cell of 10.36 by 10.70 Å at 90° (1.11 nm²) that is 32.5 Å high.", "dft": "Plane-wave PAW DFT, with a cutoff of 540 eV (around which the plane waves fade out), the Γ point alone, Gaussian smearing of 0.01 eV and a dipole correction. Each gas is one molecule in a box, at the same cutoff. Structures were converged on r²SCAN+rVV10's own forces, nearly always to 0.04 eV/Å, and to 0.1 unless a doubt says otherwise, by our optimiser, in which a learned potential only chooses the next point. Each energy is then a single point with a search for lower electronic states, magnetic ones included. The values in HSE06-D3(BJ), optB88-vdW, rev-vdW-DF2 and ωB97M-V are such single points on r²SCAN+rVV10's structures, and not those methods' own minima or saddles.", "form": "Its form is the product of a first reaction on the clean face: condensation of its N–H with the face's O–H group. Our rule on r²SCAN+rVV10's rates picked it as the likeliest to last, of the forms that were calculated.", "search": "Molecules were added one at a time, from 405 starts in all, which the potential PET-MAD (PET-MAD-S 1.6, learned from r²SCAN without spin), with D3(BJ) added, relaxed and ranked. In that search each took the lowest site that was left, and the earlier ones kept theirs, though DFT may have preferred other sites at each coverage. The best were also annealed from 450 K with a second learned potential. At each listed coverage DFT took a few steps from the best few of each search, and relaxed the lowest. A lower packing may exist."}, "known_errors": ["This method's transition states missed our check against measurements: r²SCAN+rVV10 put 18 of 19, mostly of small molecules on silicon and metals, lower against the gas than experiments do, and was off by 0.38 eV on average (76% of their mean size, or 3.7 decades in a rate at 250 °C), and rev-vdW-DF2 by 0.30 eV (59%). A second check judged r²SCAN+rVV10's mean errors by pass marks that we fixed beforehand. Its measurements are mostly of small molecules, and its desorptions mostly of weakly bound ones, near 200 K. The 55 free-energy barriers to desorption from metals were 22% off, mostly too high, which passes, but is no better than guessing one value for all (rev-vdW-DF2 was 30% off, mostly too low, and misses). Without Au and Ag r²SCAN+rVV10's error is 32%, which would miss. The 31 on bare oxides and graphite were 18% off, which passes (rev-vdW-DF2 was 29% off, and misses). The 20 prefactors of desorption were 1.5 decades off, mostly too high, which only just passes, but is no better than guessing one value for all. The 16 free-energy barriers to a first reaction on metals were 26% off, mostly too low, which misses (rev-vdW-DF2 was 26% off, mostly too low, and misses). The 14 free-energy barriers to a layer's decomposition on metals were 51% off, mostly too high, which misses, and is no better than guessing one value for all (rev-vdW-DF2 was 50% off, and misses). The worst was four times too high, in a perfect layer that left its fragments no free site, and 3 more layers gave no value. The 10 chances that a precursor reacts at a collision were 4.2 decades off, too high in 8, which misses, and is no better than guessing one value for all (rev-vdW-DF2 was 4.0 decades off, too high in 8, and misses). About half of those references are our estimates from the dose that saturates a face, whereas the calculation is for its best site. The 12 chances that H₂ or CH₄ reacts at a collision with a metal were 1.6 decades off, too high in 12, which passes (rev-vdW-DF2 was 1.0 decades off, too high in 10, and passes). The 43 full layers' densities were 27% off, which misses. On metals the outcome was right for 42 of 43 molecules that react on heating, and 18 of 27 that leave whole, which misses. Another 5 of its slowest cases hadn't ended. No rate was checked for a precursor of Mo, Ru or Hf, on a native oxide, or for any precursor on a layer.", "Of 30 random early layers that were searched again, twice as hard and from another seed, 28 (nine on conductors) were compared in r²SCAN+rVV10, as the other two had since been given another form. The full layer's count changed in 10 (36%), by one molecule in seven and by two in three, so its density is rough. At the same coverage the mean energy of adding moved by 0.05 eV on average (4% of its mean size), either way. The first molecule's moved by over 0.1 eV in five, and by 0.69 eV (32%) at most.", "This is one patch of 1.1 nm² of one glass, whose sites differ from each other and from other patches'.", "Every molecule takes one form, that of the first on the clean face, and counts only if it lies about as close to the face as that. Later reactions, such as further bonds to the face or cross-links, are left out, as are the barriers to adding each molecule. The cell holds a whole number of molecules, so the density comes in steps of 0.90 per nm². A real layer has disorder and gaps that so small a cell can't show.", "Energies are electronic ones, extrapolated to no smearing, with no zero-point, thermal or entropy terms and no spin–orbit coupling. They hold for this slab and coverage, and the slab's size wasn't varied for this case.", "These are calculated steps on ideal slabs, and no forecast of whether or where a film grows, even where the methods agree. A rule that we built on such steps called 22 of 50 published cases of selective deposition rightly (44%), where always saying “no selectivity” gets 25.", "The Al₂O₃ slab isn't in its lowest form. The values here count from the slab as it was prepared, unless they say otherwise."], "doubts": ["Some of these results are doubtful; see the notes after them."], "coverages": {"about": "An energy of adding is the equation's, for each molecule that was added since the row before, and is negative where that is favourable. Heights are those of each molecule's top atom above the clean face's four highest heavy atoms. The hidden share and the widest opening (a circle's diameter) are of the molecules' van der Waals spheres, seen from straight above. The spacing is the mean distance to the nearest molecule's foot. Charges are Bader's, for each molecule's largest fragment. All but the energies are r²SCAN+rVV10's.", "in_order": [{"molecules": 0, "per_nm2": 0.0, "protons_on_the_face": {"O–H": 8}, "dipole_e_Å": -0.24, "levels_from_the_vacuum_eV": {"highest_filled": -6.72, "lowest_empty": -2.13}}, {"molecules": 1, "per_nm2": 0.9, "energy_of_adding_eV": {"r²SCAN+rVV10": 0.06, "rev-vdW-DF2": 0.01, "optB88-vdW": -0.12, "HSE06-D3(BJ)": -0.05, "ωB97M-V": -0.03}, "bonds_to_the_face": {"N–Al": {"for_each_molecule": 1.0, "mean_Å": 2.11}}, "hydrogen_bonds": {"its N–H to the face's O": {"for_each_molecule": 1.0, "mean_Å": 2.27}}, "formulas_after_protons_moved": {"C₄H₁₁N": 1}, "heights_Å": [2.8], "spacing_Å": 10.4, "hidden_share": 0.3, "widest_opening_Å": 7.6, "charge_e": 0.02, "protons_on_the_face": {"O–H": 6}, "dipole_e_Å": 0.07, "levels_from_the_vacuum_eV": {"highest_filled": -6.05, "lowest_empty": -1.65}}, {"molecules": 2, "per_nm2": 1.8, "bonds_to_the_face": {"N–Al": {"for_each_molecule": 1.0, "mean_Å": 2.14}}, "hydrogen_bonds": {"its N–H to the face's O": {"for_each_molecule": 1.0, "mean_Å": 2.12}}, "formulas_after_protons_moved": {"C₄H₁₁N": 2}, "heights_Å": [2.5, 2.7], "spacing_Å": 4.8, "hidden_share": 0.54, "widest_opening_Å": 3.7, "charge_e": 0.0, "protons_on_the_face": {"O–H": 4}, "dipole_e_Å": 0.33, "levels_from_the_vacuum_eV": {"highest_filled": -5.78, "lowest_empty": -1.26}}, {"molecules": 3, "per_nm2": 2.7, "bonds_to_the_face": {"N–Al": {"for_each_molecule": 1.3, "mean_Å": 2.05}}, "hydrogen_bonds": {"its N–H to the face's O": {"for_each_molecule": 0.7, "mean_Å": 2.02}}, "formulas_after_protons_moved": {"C₄H₁₁N": 2, "C₄H₁₀N": 1}, "heights_Å": [2.5, 2.8, 4.5], "spacing_Å": 4.3, "hidden_share": 0.71, "widest_opening_Å": 3.9, "charge_e": -0.28, "protons_on_the_face": {"O–H": 3}, "dipole_e_Å": 0.36, "levels_from_the_vacuum_eV": {"highest_filled": -5.74, "lowest_empty": -1.19}}, {"molecules": 4, "per_nm2": 3.6, "is": "the full layer", "bonds_to_the_face": {"N–Al": {"for_each_molecule": 1.5, "mean_Å": 2.03}}, "hydrogen_bonds": {"its N–H to the face's O": {"for_each_molecule": 0.8, "mean_Å": 2.04}}, "formulas_after_protons_moved": {"C₄H₁₁N": 2, "C₄H₁₀N": 2}, "heights_Å": [2.6, 2.7, 4.6, 4.7], "spacing_Å": 4.2, "hidden_share": 0.91, "widest_opening_Å": 1.8, "charge_e": -0.42, "protons_on_the_face": {"O–H": 2}, "dipole_e_Å": 0.49, "levels_from_the_vacuum_eV": {"highest_filled": -5.52, "lowest_empty": -0.94}}, {"molecules": 5, "per_nm2": 4.5, "is": "one more than the full layer", "bonds_to_the_face": {"N–Al": {"for_each_molecule": 1.4, "mean_Å": 1.98}}, "hydrogen_bonds": {"its N–H to the face's O": {"for_each_molecule": 0.6, "mean_Å": 2.09}}, "formulas_after_protons_moved": {"C₄H₁₁N": 2, "C₄H₁₀N": 3}, "heights_Å": [2.6, 4.3, 4.7, 4.8, 6.2], "spacing_Å": 3.3, "hidden_share": 0.94, "widest_opening_Å": 0.9, "charge_e": -0.5, "protons_on_the_face": {"O–H": 1}, "dipole_e_Å": 0.52, "levels_from_the_vacuum_eV": {"highest_filled": -4.79, "lowest_empty": -0.89}}]}, "full_layer": {"criterion": "By our own criterion the layer is full once further molecules would each gain over 0.5 eV less than the first, on average. That is the least limit that we use.", "molecules": 4, "per_nm2": 3.6, "count_by_each_method_among_the_listed_coverages": {"r²SCAN+rVV10": 4, "rev-vdW-DF2": 4, "optB88-vdW": 4, "HSE06-D3(BJ)": 4, "ωB97M-V": 5}}, "values": [{"quantity": "the energy of adding the first molecule", "eV": {"r²SCAN+rVV10": 0.06, "rev-vdW-DF2": 0.01, "optB88-vdW": -0.12, "HSE06-D3(BJ)": -0.05, "ωB97M-V": -0.03}, "agreement": "The slab's 5 methods with dispersion disagree on the sign, and span 0.18 eV, or 300% of r²SCAN+rVV10's value."}, {"quantity": "the mean energy of adding a molecule, up to the full layer", "eV": {"r²SCAN+rVV10": 0.06, "rev-vdW-DF2": 0.07, "optB88-vdW": -0.08, "HSE06-D3(BJ)": -0.06, "ωB97M-V": -0.04}, "agreement": "The slab's 5 methods with dispersion disagree on the sign, and span 0.15 eV, or 250% of r²SCAN+rVV10's value."}], "structure": {"about": "The full layer as r²SCAN+rVV10 relaxed it, in Å, without the hydrogens on carbon. The vacuum lies along +z.", "cell_in_the_plane": [[10.36, 0.0], [-0.07, 10.7]], "molecules": ["C 5.93 8.47 18.76; C 5.48 7.04 18.52; C 4.08 6.98 17.92; C 3.65 5.57 17.54; N 2.39 5.59 16.76; H 1.79 4.82 17.02", "C 4.04 1.19 18.20; C 2.82 0.31 18.40; C 1.50 1.08 18.28; C 1.31 1.77 16.93; N 1.35 0.84 15.80; H 0.78 0.02 16.02", "C 11.28 7.63 20.48; C 10.73 6.59 19.52; C 10.11 7.23 18.28; C 9.46 6.21 17.35; N 8.95 6.79 16.09; H 8.51 7.69 16.34", "C 7.29 4.40 20.47; C 7.84 3.19 19.73; C 7.29 3.05 18.31; C 7.74 1.74 17.68; N 7.33 1.56 16.27; H 6.32 1.67 16.21"], "atoms_of_the_face_that_they_are_bonded_to": "Al 0.57 1.23 13.84; Al 8.37 2.50 14.98; Al 2.45 5.47 14.63; Al 8.07 10.53 15.40; Al 10.33 7.22 14.74; Al 7.76 5.70 14.99; H 1.87 6.45 16.94; H 2.22 11.13 15.69"}, "notes_on_the_results": {"doubts": ["At 200 °C, with the inhibitor at 100 Pa and what it gives off at 0.1 Pa, this layer's free energy is about 0.3 eV a cell above that of a layer of 2 molecules, by r²SCAN+rVV10 and a lone molecule's thermal terms. So it would fill only with more of the inhibitor, or less of that gas.", "A proton moved as the first molecule relaxed, so that its energy is that of C₄H₁₁N, and not quite its equation's."]}, "run_times": ["search for a layer's packing with the learned potential PET-MAD and D3(BJ), 7 runs (126 to 216 atoms): 8 to 573 s each on 32 vCPUs (AMD EPYC, Intel Xeon).", "r²SCAN+rVV10 relaxation, with the learned potential PET-MAD choosing the steps, 3 runs (111 to 150 atoms): 16 to 322 s each on 16 vCPUs (AMD EPYC, Intel Xeon).", "r²SCAN+rVV10 single point, with a search for lower electronic states, 8 runs (111 to 176 atoms): 47 to 111 s each on 16 vCPUs (AMD EPYC, Intel Xeon).", "anneals by molecular dynamics, and relaxations with a learned potential, and not DFT, 5 runs (124 to 176 atoms): 141 to 161 s each on one shared H100.", "r²SCAN+rVV10 start of a relaxation, with the learned potential PET-MAD choosing the steps, 25 runs (124 to 176 atoms): 33 to 173 s each on 16 vCPUs (AMD EPYC, Intel Xeon).", "r²SCAN+rVV10 relaxation of a molecule in the DFT code, with the learned potential PET-MAD choosing the steps, 2 runs (3 to 16 atoms): 34 to 60 s each on 8 vCPUs (Intel Xeon).", "r²SCAN+rVV10 single point of a molecule in the DFT code, with a search for lower electronic states, 2 runs (3 to 16 atoms): 69 to 73 s each on 8 vCPUs (Intel Xeon).", "search for a layer's weakest molecule with the learned potential PET-MAD and D3(BJ) (171 atoms): 96 s on 16 vCPUs (Intel Xeon).", "rev-vdW-DF2 single point, with a search for lower electronic states, 7 runs (111 to 176 atoms): 28 to 76 s each on 16 vCPUs (AMD EPYC, Intel Xeon).", "optB88-vdW single point, with a search for lower electronic states, 7 runs (111 to 176 atoms): 30 to 118 s each on 16 vCPUs (AMD EPYC, Intel Xeon).", "HSE06-D3(BJ) single point, with a search for lower electronic states (111 atoms): 18 s on one H200.", "ωB97M-V single point, with a search for lower electronic states (111 atoms): 29 s on one H200.", "HSE06-D3(BJ) single point, with a search for lower electronic states, 6 runs (124 to 176 atoms): 15 to 22 s each on one H100.", "ωB97M-V single point, with a search for lower electronic states, 6 runs (124 to 176 atoms): 24 to 27 s each on one H100.", "rev-vdW-DF2 single point of a molecule in the DFT code, with a search for lower electronic states, 2 runs (3 to 16 atoms): 37 to 93 s each on 8 vCPUs (Intel Xeon).", "optB88-vdW single point of a molecule in the DFT code, with a search for lower electronic states, 2 runs (3 to 16 atoms): 16 to 35 s each on 8 vCPUs (Intel Xeon).", "HSE06-D3(BJ) single point of a molecule in the DFT code, with a search for lower electronic states, 2 runs (3 to 16 atoms): 17 to 39 s each on 8 vCPUs (Intel Xeon).", "ωB97M-V single point of a molecule in the DFT code, with a search for lower electronic states, 2 runs (3 to 16 atoms): 45 to 114 s each on 8 vCPUs (Intel Xeon)."]}